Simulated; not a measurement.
{"title": "A matched pair for the selective deposition of Mo: MoCl₅, with BuSH as the inhibitor, on TaN(100) and on SiO₂", "precursor": "MoCl₅ [molybdenum pentachloride]", "inhibitor": "BuSH [butanethiol]", "co-reactant": "H₂ [hydrogen]", "series": ["Selective deposition: MoCl₅ [molybdenum pentachloride], after BuSH [butanethiol], on two surfaces. The first is each member in turn, and the second is amorphous SiO₂ with 4.1 OH per nm²", "Selective deposition: each precursor, after BuSH [butanethiol], on two surfaces. The first is bare cubic TaN(100), distorted, and the second is amorphous SiO₂ with 4.1 OH per nm²", "Selective deposition: MoCl₅ [molybdenum pentachloride], after each inhibitor, on two surfaces. The first is bare cubic TaN(100), distorted, and the second is amorphous SiO₂ with 4.1 OH per nm²"], "method": "Plane-wave PAW DFT, on periodic slabs. Learned potentials quenched any glass and proposed the poses and paths, and r²SCAN+rVV10 refined the lowest, so it gives the structures, bond lengths and charges. The other functionals' energies are single points on those structures, with hybrids only where the slab has a gap. A lower pose or path may exist, and only a few sorts of first reaction were searched. On a layer those were up to three sorts at what is left of the surface, and one attack on the inhibitor.", "known_errors": "Such calculations failed our test of whether they predict a measured selectivity. A kinetic rule, which we fixed beforehand, turned their energies into a call of growth on one surface, on the other, or with no selectivity. It was right for 22 of 50 published cases (44%), where always saying “no selectivity” is right for 25. Of the 25 selective cases it got 6 and had 3 backwards, and it called 9 of the other 25 selective. Where all the functionals agreed it was right for 19 of 38. On 24 further cases it got 11, as does that same guess. This tests the slabs, the energies and that rule together, and says nothing of any one energy's accuracy. The simpler comparisons of rates that are given here weren't tested themselves, and neither they nor the methods' agreement should be read as a forecast of whether or where a film grows. Each surface is one small, ideal patch, which is taken to stay as it is. A rate is that of the most reactive site that was found, however scarce, so a face with few such sites can seem as reactive as one with many. Steps, grain boundaries, dirt, later reactions, the precursor's decomposition in the gas and the growth of nuclei are left out, so a ratio of first steps' rates isn't a film's selectivity. This method's transition states missed our check against measurements: r²SCAN+rVV10 put 18 of 19, mostly of small molecules on silicon and metals, lower against the gas than experiments do, and was off by 0.38 eV on average (76% of their mean size, or 3.7 decades in a rate at 250 °C), and rev-vdW-DF2 by 0.30 eV (59%). A second check judged r²SCAN+rVV10's mean errors by pass marks that we fixed beforehand. Its measurements are mostly of small molecules, and its desorptions mostly of weakly bound ones, near 200 K. The 55 free-energy barriers to desorption from metals were 22% off, mostly too high, which passes, but is no better than guessing one value for all (rev-vdW-DF2 was 30% off, mostly too low, and misses). Without Au and Ag r²SCAN+rVV10's error is 32%, which would miss. The 31 on bare oxides and graphite were 18% off, which passes (rev-vdW-DF2 was 29% off, and misses). The 20 prefactors of desorption were 1.5 decades off, mostly too high, which only just passes, but is no better than guessing one value for all. The 16 free-energy barriers to a first reaction on metals were 26% off, mostly too low, which misses (rev-vdW-DF2 was 26% off, mostly too low, and misses). The 14 free-energy barriers to a layer's decomposition on metals were 51% off, mostly too high, which misses, and is no better than guessing one value for all (rev-vdW-DF2 was 50% off, and misses). The worst was four times too high, in a perfect layer that left its fragments no free site, and 3 more layers gave no value. The 10 chances that a precursor reacts at a collision were 4.2 decades off, too high in 8, which misses, and is no better than guessing one value for all (rev-vdW-DF2 was 4.0 decades off, too high in 8, and misses). About half of those references are our estimates from the dose that saturates a face, whereas the calculation is for its best site. The 12 chances that H₂ or CH₄ reacts at a collision with a metal were 1.6 decades off, too high in 12, which passes (rev-vdW-DF2 was 1.0 decades off, too high in 10, and passes). The 43 full layers' densities were 27% off, which misses. On metals the outcome was right for 42 of 43 molecules that react on heating, and 18 of 27 that leave whole, which misses. Another 5 of its slowest cases hadn't ended. No rate was checked for a precursor of Mo, Ru or Hf, on a native oxide, or for any precursor on a layer. The TaN(100) slab isn't in its lowest form. The values here count from the slab as it was prepared, unless they say otherwise. We didn't test whether a state has taken a lower form. Our TaN(100) has only three planes, which may be too few. The SiO₂ slab isn't in its lowest form. The values here count from the slab as it was prepared, unless they say otherwise.", "definitions": "Energies are electronic ones, in eV, with no zero-point term. A binding energy, a top and a reaction energy count from the surface and the molecule apart, and are negative where they lie lower. A reaction's top is its highest saddle, or what stands in for one, and its products may lie higher still. Its barrier is that top above the whole molecule's bound state, as it's given. No barrier was searched between that state and the gas or a path's start, so the desorption barrier is taken as the binding's size. A reaction's values are those of the site where its path was followed, and its product may lie lower at another. A table of the fastest reaction's rates takes each method's own fastest at each temperature. But on a layer each reaction's way in from the gas was followed too, and gives the top where it's the harder step. A layer's loss counts from the intact layer, with any co-reactant apart. It's that of one of the better-held molecules, so a weaker one may go sooner, and the last ones later. A method that has no value for it is given r²SCAN+rVV10's in the fates. Those and the uptakes are a freshly dosed layer's, before any co-reactant. A star marks what is bound to the surface, and ·H a molecule or ligand that has taken up a hydrogen.", "rates": {"about": "Rates are by transition-state theory, from each named method's energies on r²SCAN+rVV10's structures, with a value for each temperature. The spread is the range of the methods' logarithms. rev-vdW-DF2 and optB88-vdW are close kin, so their agreement shows little. Gases are ideal, with their translation, rigid rotation, symmetry number and spin. Calculated vibrations are r²SCAN+rVV10's harmonic ones, of the whole molecule and of the surface's light atoms that it engages. A small imaginary one counts as real, and any under 50 cm⁻¹ is raised to that. Vibrations from the clean face are r²SCAN+rVV10's harmonic ones for the same sort of state without the inhibitor, so they leave out any entropy that crowding takes. Estimated vibrations come from a rule of ours, which turns a gas's rigid motions into soft vibrations and is fitted to calculated ones, so their prefactors are only typical ones. On 919 calculated states, most of them outside that fit, it misses the free energy's thermal part by 12% on average (about 13-fold in a rate at 280 °C), and by far more with bulky ligands, so it's shifted to match a like calculated state where there is one. Every site is taken to cover 0.2 nm², to match the calculated one, to ignore its neighbours and to trap each molecule that strikes it while it's empty. Desorption follows from that by detailed balance. “At once” marks a constant over kT/h, about 10¹³ s⁻¹, where this theory fails and no spread is given. A reaction's rate is how fast an unreacted site is converted for good, if that were its only reaction. A product can fall back until its by-product leaves, or until a further step uses it up, which is assumed to take a second. Only the time that a site spends unreacted is counted, so a rate can exceed that step's. A reaction with no barrier, whose product lies below the bound molecule, is taken straight from the gas, with no wait as that molecule, so its rate is an upper limit. A layer's group that leaves as a molecule counts as lost only once it's in the gas. An H atom that splits off an arriving molecule on a metal is assumed not to return. The rate includes the wait for a molecule, so it can't exceed the collisions, and methods that all reach that limit may still differ on the barrier. Tunnelling, other conformers and a weakly bound molecule's free gliding are left out, so the spread isn't the whole error. These are single steps on an ideal face, and not rates of growth.", "celsius": [250, 400, 550], "pressures_Pa": {"precursor": 10, "inhibitor": 100, "co-reactant": 100}}, "surfaces": {"TaN(100)": {"is": "bare cubic TaN(100), distorted", "note": "Real cubic TaN has vacancies. This perfect, thin slab distorts, which lifts one top N in four and lowers the energy by about 0.17 eV for each top Ta. That pattern is this cell's, not a measured one, and an adsorbate can change it.", "work_function_eV": {"r²SCAN+rVV10": 3.34}}, "SiO₂": {"is": "amorphous SiO₂ with 4.1 OH per nm²", "note": "This is one patch of 1.5 nm² of one glass, whose sites differ from each other and from other patches'. It has strained small rings, and hollows about 5 Å deep.", "slab's_band_edges_from_the_vacuum_eV": {"r²SCAN+rVV10": {"highest_filled": -8.15, "lowest_empty": -1.93}, "HSE06-D3(BJ)": {"highest_filled": -9.09, "lowest_empty": -1.75}}}}, "precursor_on_the_clean_surfaces": {"TaN(100)": {"doubts": ["Some of these results are doubtful; see the notes after them."], "whole_molecule": {"held_by": "4 bonds between its Cl and the face's Ta and 1 bond between its Mo and the face's N", "shortest_distances_Å": {"its Cl to the face's Ta": 2.41, "its Mo to the face's N": 2.25}, "its_most_stretched_bond": "Mo–Cl, by 12%", "binding_energy_eV": {"r²SCAN+rVV10": -8.25, "rev-vdW-DF2": -7.06, "optB88-vdW": -7.48, "spread": "1.19 eV (14%)"}, "vibrations": "calculated", "desorption": {"log10_prefactor_per_second_at_400_C": 19.1, "log10_rate_constant_per_second": {"r²SCAN+rVV10": [-59.0, -41.6, -30.5], "rev-vdW-DF2": [-47.5, -32.6, -23.2], "optB88-vdW": [-51.6, -35.8, -25.8], "spread": [11.5, 9.0, 7.3]}}}, "fastest_reaction_by_r²SCAN+rVV10_at_400_C": {"equation": "MoCl₅ → MoCl₄* + Cl*", "doubts": ["Some of these results are doubtful; see the notes after them."], "sort": "scission of its Mo–Cl bond", "lengths_at_its_top_Å": {"Mo–Cl, parting": 3.07}, "bader_charge_of_the_gas's_atoms_at_its_end_e": -2.02, "reaction_energy_eV": {"r²SCAN+rVV10": -8.53, "rev-vdW-DF2": -7.67, "optB88-vdW": -7.77, "spread": "0.86 eV (10%)"}, "vibrations": "calculated and estimated", "log10_prefactor_per_second_at_400_C": 12.7, "notes_on_the_results": {"doubts": ["A constrained structure stands in for its transition state, so its rate is rough. By r²SCAN+rVV10 at 400 °C its product mostly falls back, so its rate rests on the assumed further step, and would be higher if that is quicker."]}}, "notes_on_the_results": {"doubts": ["The face has rearranged under the bound molecule, in that 1 of its Ta–N bonds parted. The binding includes that, and no barrier to it was searched for."]}}, "SiO₂": {"cell": "1.45 nm², 101 atoms before the gas, 1×1 k-points and 540 eV", "whole_molecule": {"held_by": "1 bond between its Mo and the face's O and 1 hydrogen bond between its Cl and the face's H", "shortest_distances_Å": {"its Mo to the face's O": 2.28, "its Cl to the face's H": 2.11}, "bader_charge_of_the_bound_molecule_e": -0.04, "binding_energy_eV": {"r²SCAN+rVV10": -1.08, "rev-vdW-DF2": -0.9, "optB88-vdW": -1.18, "HSE06-D3(BJ)": -1.15, "spread": "0.28 eV (26%)"}, "vibrations": "calculated", "desorption": {"log10_prefactor_per_second_at_400_C": 17.6, "log10_rate_constant_per_second": {"r²SCAN+rVV10": [8.3, 10.4, 11.7], "rev-vdW-DF2": [10.0, 11.7, 12.8], "optB88-vdW": [7.4, 9.7, 11.1], "HSE06-D3(BJ)": [7.6, 9.9, 11.3], "spread": [2.6, 2.0, 1.7]}}}, "fastest_reaction_by_r²SCAN+rVV10_at_400_C": {"equation": "O–H* + MoCl₅ → O–MoCl₄* + HCl", "doubts": ["Some of these results are doubtful; see the notes after them."], "sort": "exchange of its Cl with the face's O–H", "lengths_at_its_top_Å": {"O–H, parting": 1.83, "H–Cl, forming": 1.31, "Mo–O, forming": 1.96}, "reaction_energy_with_the_by_product_in_the_gas_eV": {"r²SCAN+rVV10": -0.2, "rev-vdW-DF2": -0.15, "optB88-vdW": -0.4, "HSE06-D3(BJ)": -0.35, "spread": "0.25 eV (125%)"}, "the_same_with_the_product_settled_to_a_lower_form_which_the_rates_do_not_use_eV": {"r²SCAN+rVV10": -0.67, "rev-vdW-DF2": -0.5, "optB88-vdW": -0.65, "HSE06-D3(BJ)": -0.72, "spread": "0.22 eV (33%)"}, "desorption_barrier_of_the_by_product_eV": {"r²SCAN+rVV10": 0.34, "rev-vdW-DF2": 0.31, "optB88-vdW": 0.4, "HSE06-D3(BJ)": 0.37, "spread": "0.09 eV (26%)"}, "vibrations": "calculated", "log10_prefactor_per_second_at_400_C": 13.3, "notes_on_the_results": {"doubts": ["Another proposed path, which might be lower, came to nothing in DFT."]}}, "other_reactions": [{"equation": "MoCl₅ → MoCl₄* + Cl*", "no_result": "DFT followed it, but its top, its product or its rate was unsound, so its values are left out. As calculated it wasn't clearly faster than those that are given, though it might be."}]}}, "inhibitor_on_the_clean_surfaces": {"TaN(100)": {"doubts": ["Some of these results are doubtful; see the notes after them."], "whole_molecule": {"held_by": "1 bond between its S and the face's Ta", "shortest_distances_Å": {"its S to the face's Ta": 2.63}, "bader_charge_of_the_bound_molecule_e": -0.03, "binding_energy_eV": {"r²SCAN+rVV10": -1.38, "rev-vdW-DF2": -1.22, "optB88-vdW": -1.32, "spread": "0.16 eV (12%)"}, "vibrations": "calculated", "desorption": {"log10_prefactor_per_second_at_400_C": 17.6, "log10_rate_constant_per_second": {"r²SCAN+rVV10": [5.4, 8.2, 9.9], "rev-vdW-DF2": [7.0, 9.4, 10.8], "optB88-vdW": [5.9, 8.6, 10.2], "spread": [1.6, 1.2, 0.9]}}}, "fastest_reaction_by_r²SCAN+rVV10_at_400_C": {"equation": "BuSH → SBu* + H*, by S–H scission, on the face's metal atoms", "doubts": ["Some of these results are doubtful; see the notes after them."], "sort": "scission of its S–H bond on the face's metal atoms", "lengths_at_its_top_Å": {"S–H, parting": 1.59}, "bader_charge_of_the_gas's_atoms_at_its_end_e": -1.01, "vibrations": "calculated", "log10_prefactor_per_second_at_400_C": 13.1, "notes_on_the_results": {"doubts": ["Its reaction energy is that of a lower form of the product, to which no way was calculated."]}}, "other_reactions": [{"equation": "BuSH → SBu* + H*, by S–H scission, with the H going to the face's N"}, {"equation": "BuSH → SH* + C₄H₉*", "doubts": ["Some of these results are doubtful; see the notes after them."], "notes_on_the_results": {"doubts": ["Its reaction energy is that of a lower form of the product, to which no way was calculated."]}}], "notes_on_the_results": {"doubts": ["The single point of the bound molecule has a force of 0.15 eV/Å, where the run that made its structure had 0.03. That run had no spin, and the single point has moments."]}}, "SiO₂": {"cell": "1.45 nm², 101 atoms before the gas, 1×1 k-points and 540 eV", "whole_molecule": {"held_by": "2 hydrogen bonds between its S and the face's H", "shortest_distances_Å": {"its S to the face's H": 2.17}, "bader_charge_of_the_bound_molecule_e": 0.09, "binding_energy_eV": {"r²SCAN+rVV10": -0.94, "rev-vdW-DF2": -0.9, "optB88-vdW": -1.14, "HSE06-D3(BJ)": -1.03, "ωB97M-V": -0.94, "spread": "0.24 eV (26%)"}, "vibrations": "calculated", "desorption": {"log10_prefactor_per_second_at_400_C": 17.2, "log10_rate_constant_per_second": {"r²SCAN+rVV10": [9.5, 11.2, 12.3], "rev-vdW-DF2": [9.9, 11.6, 12.6], "optB88-vdW": [7.5, 9.7, 11.1], "HSE06-D3(BJ)": [8.6, 10.6, 11.8], "ωB97M-V": [9.5, 11.3, 12.3], "spread": [2.4, 1.9, 1.5]}}}, "fastest_reaction_by_r²SCAN+rVV10_at_400_C": {"equation": "OH* + BuSH → SBu* + H₂O", "sort": "condensation of its S–H with the face's O–H group", "lengths_at_its_top_Å": {"S–H, parting": 1.68, "Si–O, parting": 1.74, "H–O, forming": 1.16, "Si–S, forming": 2.47}, "desorption_barrier_of_the_by_product_eV": {"r²SCAN+rVV10": 0.2, "rev-vdW-DF2": 0.06, "optB88-vdW": 0.13, "HSE06-D3(BJ)": 0.06, "ωB97M-V": 0.17, "spread": "0.14 eV (70%)"}, "vibrations": "calculated", "log10_prefactor_per_second_at_400_C": 11.9}, "other_reactions": [{"equation": "BuSH → SBu* + H*, by S–H scission, opening one of the face's Si–O bonds", "notes_on_the_results": {"doubts": ["At 400 °C its product mostly falls back.", "A path with a saddle 0.12 eV lower was passed over, for its poorer product or its other stages."]}}]}}, "inhibitor_layers": {"TaN(100)": {"form": "a layer of C₄H₉S from BuSH, held by S–Ta bonds (BuSH → C₄H₉S* + ½ H₂)", "doubts": ["Some of these results are doubtful; see the notes after them."], "molecules_in_the_cell": 8, "height_Å": 6.9, "bonds_to_the_face": {"S–Ta": {"for_each_molecule": 2.0, "mean_Å": 2.61}}, "share_of_the_face_hidden_from_above": 1.0, "widest_opening_from_above_Å": 0.0, "widest_opening_with_one_missing_Å": 1.0, "energy_of_adding_the_first_eV": {"r²SCAN+rVV10": -2.35, "rev-vdW-DF2": -2.06, "optB88-vdW": -2.18, "spread": "0.29 eV (12%)"}, "loss_by_heat": {"equation": "C₄H₉S* → C₄H₉* + S*", "doubts": ["Some of these results are doubtful; see the notes after them."], "reaction_energy_eV": {"r²SCAN+rVV10": 1.23, "rev-vdW-DF2": 1.53, "optB88-vdW": 1.39, "spread": "0.30 eV (24%)"}, "vibrations": "estimated", "notes_on_the_results": {"doubts": ["A constrained structure stands in for its transition state, so its rate is rough. By r²SCAN+rVV10 at 400 °C its product mostly falls back, so its rate of crossing is an upper limit on its decomposing by this path.", "In C₄H₉S* → C₄H₉* + S* nothing was followed to the gas. Its products were reached by no joined path, and may still lie far above their lowest places. So the molecule may decompose nearly as fast as it crosses that top."]}}, "loss_by_H₂": {"equation": "C₄H₉S* + H₂ → BuSH + H*", "doubts": ["An estimate of a top's vibrations is raised by 0.07 eV at 500 K, which is the median excess of the calculated ones in like losses.", "Some of these results are doubtful; see the notes after them."], "reaction_energy_with_the_by_product_in_the_gas_eV": {"r²SCAN+rVV10": 1.95, "rev-vdW-DF2": 1.9, "optB88-vdW": 2.14, "spread": "0.24 eV (12%)"}, "vibrations": "calculated and estimated", "log10_rate_per_molecule_per_second": {"r²SCAN+rVV10": [-10.4, -7.1, -5.0], "rev-vdW-DF2": [-12.0, -8.3, -6.0], "optB88-vdW": [-12.8, -9.0, -6.5], "spread": [2.4, 1.9, 1.5]}, "notes_on_the_results": {"doubts": ["A constrained structure stands in for its transition state, so its rate is rough.", "This is of H₂'s binding. No bound state of the whole molecule was found."]}}, "notes_on_the_results": {"doubts": ["The program warned of the clean slab (uncompensated moments).", "The program warned of the cell with 4 molecules (changed order).", "The program warned of the cell with 5 molecules (density in vacuum).", "The program warned of the cell with 9 molecules (density in vacuum).", "The metal is weakly magnetic at some coverages and not at others, which may be the functional's or the k-mesh's doing."]}}, "SiO₂": {"form": "a layer of C₄H₉S from BuSH, held by S–Si bonds, in place of some of the face's OH (BuSH + OH* → C₄H₉S* + H₂O)", "molecules_in_the_cell": 5, "molecules_per_nm2": 3.4, "height_Å": 3.5, "bonds_to_the_face": {"S–Si": {"for_each_molecule": 1.0, "mean_Å": 2.11}}, "share_of_the_face_hidden_from_above": 0.94, "widest_opening_from_above_Å": 1.6, "widest_opening_with_one_missing_Å": 2.4, "face's_protons_left_in_the_cell": {"O–H": 1}, "energy_of_adding_the_first_eV": {"r²SCAN+rVV10": 0.24, "rev-vdW-DF2": 0.19, "optB88-vdW": 0.06, "HSE06-D3(BJ)": 0.06, "ωB97M-V": 0.2, "spread": "0.18 eV (75%)"}, "notes_on_the_results": {"doubts": ["By r²SCAN+rVV10 this form wouldn't be taken up in 100 s at 100 Pa and then stay for a second, between 100 and 300 °C, so the layer may not form.", "At 200 °C, with the inhibitor at 100 Pa and what it gives off at 0.1 Pa, this layer's free energy is about 1.7 eV a cell above that of the clean face, by r²SCAN+rVV10 and a lone molecule's thermal terms. So it would fill only with more of the inhibitor, or less of that gas."]}}}, "precursor_on_a_full_layer": {"TaN(100)": {"doubts": ["Some of these results are doubtful; see the notes after them."], "whole_molecule": {"held_by": "the charge that it has traded with the surface, with no bond or hydrogen bond, going by distances", "shortest_distances_Å": {"its Cl to an inhibitor's H": 2.66}, "height_of_its_Mo_above_the_undisturbed_layer's_highest_heavy_atom_Å": 2.5, "bader_charge_of_the_bound_molecule_e": -0.58, "binding_energy_eV": {"r²SCAN+rVV10": -1.21, "rev-vdW-DF2": -0.95, "optB88-vdW": -1.21, "spread": "0.26 eV (21%)"}, "vibrations": "estimated", "desorption": {"log10_prefactor_per_second_at_400_C": 16.8, "log10_rate_constant_per_second": {"r²SCAN+rVV10": [6.5, 8.9, 10.3], "rev-vdW-DF2": [9.0, 10.8, 11.9], "optB88-vdW": [6.6, 8.9, 10.3], "spread": [2.5, 1.9, 1.6]}}}, "notes_on_the_results": {"doubts": ["The bound precursor is partly or wholly an ion, with no bond to the face or the layer. Such ions repel, so this binding holds only for about one to a cell, and doesn't show that they would fill the sites. No hybrid checked that transfer of charge, which semilocal functionals tend to overstate."]}}, "SiO₂": "It wasn't calculated, since this layer isn't shown to stay at any of these temperatures, by any of the methods."}, "precursor_on_a_layer_with_one_molecule_missing": {"SiO₂": "It wasn't calculated, since this layer isn't shown to stay at any of these temperatures, by any of the methods."}, "comparison": {"about": "These are calculated steps on ideal slabs, and no forecast of whether or where a film grows, even where the methods agree. A rule that we built on such steps called 22 of 50 published cases of selective deposition rightly (44%), where always saying “no selectivity” gets 25. What follows comes from the same states as the rates above. The precursor's uptake is how often an empty site gains it for at least a second. Where the bound molecule stays that long, every collision is assumed to count, less any that a calculated saddle before that state turns back. Otherwise it's the collisions times the chance of its likeliest reaction that leaves its central atom there. It has a range where a product can fall back or carry that atom off, or where the whole molecule, if it ignored its neighbours, would fill most sites but leaves within a second, as the further step that uses that state up takes a second or no time. Where r²SCAN+rVV10 has a by-product leave within that second, its calculated exit is the further step, and gives no range. By our own criterion the inhibitor stays where a lone molecule takes the layer's form within 100 s at 100 Pa, and then can't return to the gas within a second. A form that loses an H to a metal, or an acidic one to a bare metallic nitride's N or a metal's adsorbed O (whose hop to the metal is assumed), stays instead unless it's over 0.2 eV uphill in free energy, with that H adsorbed or gone as H₂ at 0.1 Pa, and always where we lack the H's energy. The layer is then taken to be complete, unless heat removes one of its molecules, or takes one over the top of a scission on a metal (other than a β hydrogen's), within a second, which may only thin it, and the precursor then has no rate. Nor has it where a form that wouldn't last crosses such a top, or loses one of two fragments other than H, sooner than it returns to the gas. Otherwise, where no form stays the surface is taken to be clean, though a few molecules may still break there, and where only another form does, whose layer wasn't calculated, the precursor has no rate. A layer is full by our own cut-off on what a further molecule gains, and a missing molecule's site is as it was before the inhibitor came. Further bonds, cross-links and reactions of a molecule's leftover ligands are left out, and only a few sorts of loss were searched. A form that has given off a by-product is assumed not to return, though on a hydroxylated oxide it might, by taking a neighbouring OH's proton.", "the_inhibitor's_fate": {"TaN(100)": {"r²SCAN+rVV10": ["stays", "stays", "stays"], "rev-vdW-DF2": ["stays", "stays", "stays"], "optB88-vdW": ["stays", "stays", "stays"]}, "SiO₂": {"r²SCAN+rVV10": ["reacts too slowly to stay", "reacts too slowly to stay", "reacts too slowly to stay"], "rev-vdW-DF2": ["reacts too slowly to stay", "reacts too slowly to stay", "reacts too slowly to stay"], "optB88-vdW": ["reacts too slowly to stay", "reacts too slowly to stay", "reacts too slowly to stay"], "HSE06-D3(BJ)": ["reacts too slowly to stay", "reacts too slowly to stay", "reacts too slowly to stay"], "ωB97M-V": ["reacts too slowly to stay", "reacts too slowly to stay", "reacts too slowly to stay"]}}, "log10_of_the_precursor's_uptake_on_TaN(100)_over_that_on_SiO₂": {"without the inhibitor": {"r²SCAN+rVV10": [1.0], "rev-vdW-DF2": [2.0, 2.5, 2.8], "optB88-vdW": [0.0, 0.4, 1.0]}}, "at_400_C": {"the inhibitor": "By r²SCAN+rVV10, on TaN(100) the inhibitor stays, and on SiO₂ it reacts too slowly to stay.", "without the inhibitor": "By r²SCAN+rVV10, on TaN(100) the precursor binds by 8.3 eV and stays, and is assumed to be taken up at every collision, which is an upper limit, as any barrier on its way in is left out. On TaN(100) the face has to rearrange to reach its bound state. On SiO₂ the precursor is taken up by reacting (O–H* + MoCl₅ → O–MoCl₄* + HCl), at about 10^2 s⁻¹. On SiO₂ that reaction may have an easier way than the one that is given, so the rate may be too low. Its calculated uptake is at least tenfold faster on TaN(100) by r²SCAN+rVV10 and rev-vdW-DF2, but within tenfold on the two by optB88-vdW. It's over 1 s⁻¹ on both by all 3 methods."}}, "run_times": {"about": "Measured hours of all the calculations that this pair draws on, most of which other records share. A card is a GPU.", "programs": ["dft", "dft", "PET-MAD-S 1.6.0", "dft-python", "simple-dftd3 1.7"], "r²SCAN+rVV10": {"core_hours": 7523.61}, "rev-vdW-DF2": {"core_hours": 329.32}, "optB88-vdW": {"core_hours": 329.06}, "HSE06-D3(BJ)": {"core_hours": 1.54, "card_hours": 0.15}, "ωB97M-V": {"core_hours": 0.53, "card_hours": 0.15}, "searches, and other runs": {"core_hours": 892.98, "card_hours": 0.21}}}